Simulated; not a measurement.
{"formula": "Ba3MgSi2O8", "space_group": "P-3", "property": "orbital make-up of the electronic states", "method": {"name": "r²SCAN, with Löwdin's projections of the states", "program": "our DFT code", "known_error": "In our tests on 61 crystals, our DFT code and VASP agreed within 0.05 eV on a centre and 1 point on a share nine times in ten, but another choice of orbitals often changes a share by 10 to 60% of itself, and typically moves a centre by 0.1 eV, or by 0.3 for an early metal's d and 0.7 for a metal's p."}, "notes": ["Our DFT code projects the states on free atoms' orbitals, made orthogonal by Löwdin's method, and our own script averages over energy, so counts and shares are approximate.", "A shell's centre is the mean energy of the middle 80% of its filled states, over all its element's atoms, and its marks are the means around their 10% and 90% points. Its count includes its share of the bonds, so a formally empty shell has one too.", "What a shell has below the lowest energy that is counted, as in the 2s bands of N, O and F, is left out, so its count can be short.", "Energies are from the valence-band top, and states are counted down to −12 eV, or −17 for Ba 5p. A shell may have gaps between its marks, so its centre is a mean and needn't be a level. Weight in a distant band can pull a mark far out, and the centre too.", "The shares of the highest filled and the lowest empty state are means over any states that are degenerate with them. Those within 0.3 eV can differ, since a flatter band nearby can outweigh that state.", "The rest of the states lies in shells that aren't named, such as most elements' outer s, or in no orbital, as between the atoms. Most metals' empty p shells aren't projected on, so their neighbours' counts and shares take in part of that weight.", "The empty d shell of Ba is projected on for the shares, and not for the counts.", "The d shell of Ba is wide enough to take in part of the neighbours' states, so its weight in the filled states can be too high.", "These states are calculated without spin–orbit coupling, which would split Ba 5p.", "The remaining notes are on the crystal's structure and ground state.", "The gap in r²SCAN is typically 20 to 30% too narrow, by our tests."], "structure": {"cell": {"a": 9.727, "c": 7.284}, "sites": [["Ba", "1a", 0, 0, 0], ["Ba", "2d", "1/3", "2/3", 0.0085], ["Ba", "6g", 0.0021, 0.3341, 0.6811], ["Mg", "1b", 0, 0, 0.5], ["Mg", "2d", "1/3", "2/3", 0.5178], ["Si", "6g", 0.0093, 0.3379, 0.2427], ["O", "6g", 0.0013, 0.8254, 0.6756], ["O", "6g", 0.0514, 0.3572, 0.0275], ["O", "6g", 0.1562, 0.6656, 0.701], ["O", "6g", 0.1558, 0.4903, 0.3513]], "relaxed_in": "r²SCAN", "starting_structure": "a calculated one from the Materials Project"}, "values": {"filled_shells": {"Ba 5p": {"electrons_per_atom": 5.9, "centre_eV": -10.38, "lower_mark_eV": -10.9, "upper_mark_eV": -9.0}, "Si 3p": {"electrons_per_atom": 0.9, "centre_eV": -3.47, "lower_mark_eV": -6.2, "upper_mark_eV": -1.8}, "O 2p": {"electrons_per_atom": 5.3, "centre_eV": -1.98, "lower_mark_eV": -4.7, "upper_mark_eV": -0.4}}, "shares_within_0.3_eV_of_the_valence_band_top_percent": {"O 2p": 95, "Ba 5d": 2, "the rest": 2}, "shares_within_0.3_eV_of_the_conduction_band_bottom_percent": {"Ba 5d": 85, "O 2p": 5, "Si 3p": 1, "the rest": 9}, "shares_of_the_highest_filled_state_percent": {"O 2p": 96, "Ba 5d": 1, "the rest": 3}, "shares_of_the_lowest_empty_state_percent": {"Ba 5d": 90, "O 2p": 4, "the rest": 6}}, "ground_state": {"method": "r²SCAN", "program": "our DFT code", "energy_above_hull_meV_per_atom": 3, "magnetic_order": "none"}, "notes_on_the_results": {"notes": ["The highest energy at which Ba 5p holds most of the states is −9.93 eV, and the next band begins 3.40 eV above that."]}, "run_times": {"this_property": ["Our DFT code, r²SCAN single point with density of states, 2 runs (42 atoms, 36 k-points, 392-point k-mesh for the density of states): 90 to 94 s each on 16 vCPUs (AMD EPYC).", "Of these, the runs added for the analysis of the shells (methods run: r²SCAN) used 24 vCPU-minutes.", "Of these, the runs added for the analysis of the band edges (methods run: r²SCAN) used 25 vCPU-minutes.", "A calculation may also rest on runs that weren't added for it."]}}